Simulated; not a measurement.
{"series": "Responses to fields and strains: AlN with 4 X on cation sites and 4 Si on cation sites, in a cell of 48 formula units, as a film at 0% strain", "what_changes": "the element X", "about": "These values are gathered from the members' own records, and the series may have further members that aren't given here. A pair of members is compared in the methods that have both. The methods disagree on it if two put it in opposite orders, each by more than any stated margin, and it's otherwise too close to tell if one is within that margin. Signs are counted likewise. A percentage is null where the mean size is within the margin. Agreement between methods doesn't show that they're right.", "quantities": [{"quantity": "the wurtzite phase's static permittivity along c", "methods_and_checks": ["DFT, for one domain at 0 K, from structures that the learned potential PET-MAD proposed. Each functional has its own relaxations. Against measurements, the static permittivity of stress-free cells in r²SCAN+rVV10 had errors of −35 to +15% (9 values) in AlN and its alloys."], "members": [{"member": "Mg", "r²SCAN+rVV10": 9.31, "r²SCAN": 9.34, "PBEsol": 9.99, "LDA": 9.73}, {"member": "Ca", "r²SCAN+rVV10": 9.95, "r²SCAN": 9.96, "PBEsol": 10.65, "LDA": 10.41}, {"member": "Zn", "r²SCAN+rVV10": 9.54, "r²SCAN": 9.57, "PBEsol": 10.23, "LDA": 9.94}], "agreement": {"margin": 0.05, "all methods": {"on_each_member's_sign": {"agree": 3, "disagree": 0}, "on_each_pair's_order": {"agree": 3, "disagree": 0}}, "r²SCAN against r²SCAN+rVV10": {"on_each_member's_sign": {"agree": 3, "disagree": 0}, "on_each_pair's_order": {"agree": 3, "disagree": 0}, "mean_difference": 0.0233, "mean_absolute_difference_as_percent_of_the_mean_size": 0.2, "mean_absolute_difference_in_changes_between_members_as_percent_of_their_mean_size": 3.1}, "PBEsol against r²SCAN+rVV10": {"on_each_member's_sign": {"agree": 3, "disagree": 0}, "on_each_pair's_order": {"agree": 3, "disagree": 0}, "mean_difference": 0.69, "mean_absolute_difference_as_percent_of_the_mean_size": 7.2, "mean_absolute_difference_in_changes_between_members_as_percent_of_their_mean_size": 3.1}, "LDA against r²SCAN+rVV10": {"on_each_member's_sign": {"agree": 3, "disagree": 0}, "on_each_pair's_order": {"agree": 3, "disagree": 0}, "mean_difference": 0.427, "mean_absolute_difference_as_percent_of_the_mean_size": 4.4, "mean_absolute_difference_in_changes_between_members_as_percent_of_their_mean_size": 9.4}}}, {"quantity": "the wurtzite phase's e33, in C/m²", "methods_and_checks": ["DFT, for one domain at 0 K, from structures that the learned potential PET-MAD proposed. Each functional has its own relaxations. Against measurements, the constants e of stress-free cells in r²SCAN+rVV10 had errors of −13 to +24% (14 values) in AlN and its alloys."], "members": [{"member": "Mg", "r²SCAN+rVV10": 1.49, "r²SCAN": 1.44, "PBEsol": 1.57, "LDA": 1.64}, {"member": "Ca", "r²SCAN+rVV10": 1.52, "r²SCAN": 1.46, "PBEsol": 1.59, "LDA": 1.67}, {"member": "Zn", "r²SCAN+rVV10": 1.4, "r²SCAN": 1.34, "PBEsol": 1.48, "LDA": 1.54}], "agreement": {"margin": 0.015, "all methods": {"on_each_member's_sign": {"agree": 3, "disagree": 0}, "on_each_pair's_order": {"agree": 3, "disagree": 0}}, "r²SCAN against r²SCAN+rVV10": {"on_each_member's_sign": {"agree": 3, "disagree": 0}, "on_each_pair's_order": {"agree": 3, "disagree": 0}, "mean_difference": -0.0567, "mean_absolute_difference_as_percent_of_the_mean_size": 3.9, "mean_absolute_difference_in_changes_between_members_as_percent_of_their_mean_size": 8.3}, "PBEsol against r²SCAN+rVV10": {"on_each_member's_sign": {"agree": 3, "disagree": 0}, "on_each_pair's_order": {"agree": 3, "disagree": 0}, "mean_difference": 0.0767, "mean_absolute_difference_as_percent_of_the_mean_size": 5.2, "mean_absolute_difference_in_changes_between_members_as_percent_of_their_mean_size": 8.3}, "LDA against r²SCAN+rVV10": {"on_each_member's_sign": {"agree": 3, "disagree": 0}, "on_each_pair's_order": {"agree": 3, "disagree": 0}, "mean_difference": 0.147, "mean_absolute_difference_as_percent_of_the_mean_size": 10.0, "mean_absolute_difference_in_changes_between_members_as_percent_of_their_mean_size": 8.3}}}, {"quantity": "the wurtzite phase's d33 with its plane clamped, in pm/V", "methods_and_checks": ["DFT, for one domain at 0 K, from structures that the learned potential PET-MAD proposed. Each functional has its own relaxations. Against measurements, the constants d of stress-free cells in r²SCAN+rVV10 had errors of −22 to +28% (9 values) in AlN and its alloys."], "members": [{"member": "Mg", "r²SCAN+rVV10": 4.11, "r²SCAN": 3.97, "PBEsol": 4.7, "LDA": 4.68}, {"member": "Ca", "r²SCAN+rVV10": 4.56, "r²SCAN": 4.41, "PBEsol": 5.18, "LDA": 5.19}, {"member": "Zn", "r²SCAN+rVV10": 3.67, "r²SCAN": 3.54, "PBEsol": 4.2, "LDA": 4.18}], "agreement": {"margin": 0.05, "all methods": {"on_each_member's_sign": {"agree": 3, "disagree": 0}, "on_each_pair's_order": {"agree": 3, "disagree": 0}}, "r²SCAN against r²SCAN+rVV10": {"on_each_member's_sign": {"agree": 3, "disagree": 0}, "on_each_pair's_order": {"agree": 3, "disagree": 0}, "mean_difference": -0.14, "mean_absolute_difference_as_percent_of_the_mean_size": 3.4, "mean_absolute_difference_in_changes_between_members_as_percent_of_their_mean_size": 2.2}, "PBEsol against r²SCAN+rVV10": {"on_each_member's_sign": {"agree": 3, "disagree": 0}, "on_each_pair's_order": {"agree": 3, "disagree": 0}, "mean_difference": 0.58, "mean_absolute_difference_as_percent_of_the_mean_size": 14.1, "mean_absolute_difference_in_changes_between_members_as_percent_of_their_mean_size": 10.1}, "LDA against r²SCAN+rVV10": {"on_each_member's_sign": {"agree": 3, "disagree": 0}, "on_each_pair's_order": {"agree": 3, "disagree": 0}, "mean_difference": 0.57, "mean_absolute_difference_as_percent_of_the_mean_size": 13.9, "mean_absolute_difference_in_changes_between_members_as_percent_of_their_mean_size": 13.5}}}, {"quantity": "the wurtzite phase's thickness coupling kt², in %", "methods_and_checks": ["DFT, for one domain at 0 K, from structures that the learned potential PET-MAD proposed. Each functional has its own relaxations. Against measurements, the coupling of stress-free cells in r²SCAN+rVV10 had errors of −4 to +94% (7 values) in AlN and its alloys."], "members": [{"member": "Mg", "r²SCAN+rVV10": 6.9, "r²SCAN": 6.5, "PBEsol": 7.7, "LDA": 8.2}, {"member": "Ca", "r²SCAN+rVV10": 7.3, "r²SCAN": 6.8, "PBEsol": 8.0, "LDA": 8.6}, {"member": "Zn", "r²SCAN+rVV10": 5.7, "r²SCAN": 5.3, "PBEsol": 6.4, "LDA": 6.8}], "agreement": {"margin": 0.15, "all methods": {"on_each_member's_sign": {"agree": 3, "disagree": 0}, "on_each_pair's_order": {"agree": 3, "disagree": 0}}, "r²SCAN against r²SCAN+rVV10": {"on_each_member's_sign": {"agree": 3, "disagree": 0}, "on_each_pair's_order": {"agree": 3, "disagree": 0}, "mean_difference": -0.433, "mean_absolute_difference_as_percent_of_the_mean_size": 6.5, "mean_absolute_difference_in_changes_between_members_as_percent_of_their_mean_size": 6.2}, "PBEsol against r²SCAN+rVV10": {"on_each_member's_sign": {"agree": 3, "disagree": 0}, "on_each_pair's_order": {"agree": 3, "disagree": 0}, "mean_difference": 0.733, "mean_absolute_difference_as_percent_of_the_mean_size": 11.1, "mean_absolute_difference_in_changes_between_members_as_percent_of_their_mean_size": 6.2}, "LDA against r²SCAN+rVV10": {"on_each_member's_sign": {"agree": 3, "disagree": 0}, "on_each_pair's_order": {"agree": 3, "disagree": 0}, "mean_difference": 1.23, "mean_absolute_difference_as_percent_of_the_mean_size": 18.6, "mean_absolute_difference_in_changes_between_members_as_percent_of_their_mean_size": 12.5}}}, {"quantity": "the wurtzite phase's C33, in GPa", "methods_and_checks": ["DFT, for one domain at 0 K, from structures that the learned potential PET-MAD proposed. Each functional has its own relaxations. Against measurements, the stiffness of stress-free cells in r²SCAN+rVV10 had errors of −16 to +14% (19 values) in AlN and its alloys."], "members": [{"member": "Mg", "r²SCAN+rVV10": 363.0, "r²SCAN": 362.0, "PBEsol": 334.0, "LDA": 349.0}, {"member": "Ca", "r²SCAN+rVV10": 333.0, "r²SCAN": 332.0, "PBEsol": 307.0, "LDA": 321.0}, {"member": "Zn", "r²SCAN+rVV10": 381.0, "r²SCAN": 379.0, "PBEsol": 352.0, "LDA": 369.0}], "agreement": {"margin": 1.5, "all methods": {"on_each_member's_sign": {"agree": 3, "disagree": 0}, "on_each_pair's_order": {"agree": 3, "disagree": 0}}, "r²SCAN against r²SCAN+rVV10": {"on_each_member's_sign": {"agree": 3, "disagree": 0}, "on_each_pair's_order": {"agree": 3, "disagree": 0}, "mean_difference": -1.33, "mean_absolute_difference_as_percent_of_the_mean_size": 0.4, "mean_absolute_difference_in_changes_between_members_as_percent_of_their_mean_size": 2.1}, "PBEsol against r²SCAN+rVV10": {"on_each_member's_sign": {"agree": 3, "disagree": 0}, "on_each_pair's_order": {"agree": 3, "disagree": 0}, "mean_difference": -28.0, "mean_absolute_difference_as_percent_of_the_mean_size": 7.8, "mean_absolute_difference_in_changes_between_members_as_percent_of_their_mean_size": 6.2}, "LDA against r²SCAN+rVV10": {"on_each_member's_sign": {"agree": 3, "disagree": 0}, "on_each_pair's_order": {"agree": 3, "disagree": 0}, "mean_difference": -12.7, "mean_absolute_difference_as_percent_of_the_mean_size": 3.5, "mean_absolute_difference_in_changes_between_members_as_percent_of_their_mean_size": 4.2}}}]}